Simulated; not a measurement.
{"series": "A molecule breaks one of a surface atom's bonds (the etchant: H₂O; the proton's relay: none; the surface: 4H-SiC(0001), with one H on each top Si atom; the site: 1; the atom's end groups at first: (OH); the kind of bond: one to the solid; the earlier steps' gas: H₂O)", "what_changes": "the number of earlier steps on that atom", "about": "These values are gathered from the members' own records, and the series may have further members that aren't given here. A pair of members is compared in the methods that have both. The methods disagree on it if two put it in opposite orders, each by more than any stated margin, and it's otherwise too close to tell if one is within that margin. Signs are counted likewise. A percentage is null where the mean size is within the margin. Agreement between methods doesn't show that they're right.", "quantities": [{"quantity": "the barrier from the lowest earlier minimum on the surface to the saddle, in eV", "methods_and_checks": [{"for": ["0, (*C)₃Si(OH), bond to *C (a back bond)", "2, (*C)Si(OH)₃, bond to *C (a back bond)"], "about": "Plane-wave PAW DFT on slabs in VASP 6.6.1, with no zero-point terms. A learned potential proposed the structures, r²SCAN+rVV10 converged them, and any other method is a single point on those. Where 17 saddles from the same search were set against experiments, mostly for small molecules on silicon and metals, r²SCAN+rVV10's energy from the gas was off by 0.38 eV on average (70% of their mean size), and too low in 16. Against seven measured activation energies of eliminations from silanes, halodisilanes and germanes in the gas, r²SCAN+rVV10 with zero-point terms was off by 0.18 eV on average (8%), and missed our mark on the changes between like reactions (0.28 eV off, or about 100% of their mean size). On those molecules ωB97M-V (7%) and CCSD(T) (5%) met our marks. The highest step of one atom's removal didn't predict the measured activation energies of eight whole etches of Si and SiO₂, and missed our mark. Three of those, all by halogens or their atoms, had a stage for which no path to a stable product was found, and the other five were off by 0.8 eV on average (about 80%). These checks, and any counts of repeated searches, are from calculations in our DFT code, another code. The quickest 26 of 28 steps that were searched afresh in both codes had the same sort of outcome, though in one a search found only a part of the path. Their r²SCAN+rVV10 barriers and other energies differed by a mean 0.018 eV (under 2%), and by at most 0.05 eV but for two reaction energies (0.13 and 0.28 eV), whose searches probably found different products. The other 2 weren't compared. RPBE has no dispersion term, so can put a state that dispersion binds, as it does a large adsorbed molecule, far too high. The methods' agreement is therefore also counted without it. A value “on a cluster” is a hybrid's on the slab, corrected to the named method on a cluster that is cut from it, and so isn't independent of that hybrid's."}, {"for": ["1, (*C)₂Si(OH)₂, bond to *C (a back bond)"], "about": "Plane-wave PAW DFT on slabs in VASP 6.6.1, with no zero-point terms. A learned potential proposed the structures, r²SCAN+rVV10 converged them, and any other method is a single point on those. Where 17 saddles from the same search were set against experiments, mostly for small molecules on silicon and metals, r²SCAN+rVV10's energy from the gas was off by 0.38 eV on average (70% of their mean size), and too low in 16. Against seven measured activation energies of eliminations from silanes, halodisilanes and germanes in the gas, r²SCAN+rVV10 with zero-point terms was off by 0.18 eV on average (8%), and missed our mark on the changes between like reactions (0.28 eV off, or about 100% of their mean size). On those molecules ωB97M-V (7%) and CCSD(T) (5%) met our marks. The highest step of one atom's removal didn't predict the measured activation energies of eight whole etches of Si and SiO₂, and missed our mark. Three of those, all by halogens or their atoms, had a stage for which no path to a stable product was found, and the other five were off by 0.8 eV on average (about 80%). These checks, and any counts of repeated searches, are from calculations in our DFT code, another code. The quickest 26 of 28 steps that were searched afresh in both codes had the same sort of outcome, though in one a search found only a part of the path. Their r²SCAN+rVV10 barriers and other energies differed by a mean 0.018 eV (under 2%), and by at most 0.05 eV but for two reaction energies (0.13 and 0.28 eV), whose searches probably found different products. The other 2 weren't compared. RPBE has no dispersion term, so can put a state that dispersion binds, as it does a large adsorbed molecule, far too high. The methods' agreement is therefore also counted without it."}], "members": [{"member": "0, (*C)₃Si(OH), bond to *C (a back bond)", "note": "Its own record lists a doubt.", "r²SCAN+rVV10": 3.08, "HSE06-D3(BJ)": 3.11, "rev-vdW-DF2": 3.05, "RPBE": 3.5, "ωB97M-V on a cluster": 3.15}, {"member": "1, (*C)₂Si(OH)₂, bond to *C (a back bond)", "note": "Its own record lists a doubt. Earlier steps pressed their atoms into a tight place, and the value includes the relief of any strain there.", "r²SCAN+rVV10": 2.21, "HSE06-D3(BJ)": 2.28, "rev-vdW-DF2": 2.26, "RPBE": 2.43}, {"member": "2, (*C)Si(OH)₃, bond to *C (a back bond)", "note": "Its own record lists a doubt. Earlier steps left its group in a pit, and the value includes the relief of any strain there.", "r²SCAN+rVV10": 1.54, "HSE06-D3(BJ)": 1.65, "rev-vdW-DF2": 1.49, "RPBE": 1.53, "ωB97M-V on a cluster": 1.63}], "agreement": {"margin": 0.03, "all methods but RPBE and ωB97M-V on a cluster": {"on_each_member's_sign": {"agree": 3, "disagree": 0}, "on_each_pair's_order": {"agree": 3, "disagree": 0}}, "all methods": {"on_each_member's_sign": {"agree": 3, "disagree": 0}, "on_each_pair's_order": {"agree": 3, "disagree": 0}}, "HSE06-D3(BJ) against r²SCAN+rVV10": {"on_each_member's_sign": {"agree": 3, "disagree": 0}, "on_each_pair's_order": {"agree": 3, "disagree": 0}, "mean_difference": 0.07, "mean_absolute_difference_as_percent_of_the_mean_size": 3.1, "mean_absolute_difference_in_changes_between_members_as_percent_of_their_mean_size": 5.2}, "rev-vdW-DF2 against r²SCAN+rVV10": {"on_each_member's_sign": {"agree": 3, "disagree": 0}, "on_each_pair's_order": {"agree": 3, "disagree": 0}, "mean_difference": -0.01, "mean_absolute_difference_as_percent_of_the_mean_size": 1.9, "mean_absolute_difference_in_changes_between_members_as_percent_of_their_mean_size": 6.5}, "RPBE against r²SCAN+rVV10": {"on_each_member's_sign": {"agree": 3, "disagree": 0}, "on_each_pair's_order": {"agree": 3, "disagree": 0}, "mean_difference": 0.21, "mean_absolute_difference_as_percent_of_the_mean_size": 9.5, "mean_absolute_difference_in_changes_between_members_as_percent_of_their_mean_size": 27.9}, "ωB97M-V on a cluster against r²SCAN+rVV10": {"on_each_member's_sign": {"agree": 2, "disagree": 0}, "on_each_pair's_order": {"agree": 1, "disagree": 0}, "mean_difference": 0.08, "mean_absolute_difference_as_percent_of_the_mean_size": 3.5, "mean_absolute_difference_in_changes_between_members_as_percent_of_their_mean_size": 1.3}}}, {"quantity": "the largest rise on the whole way from the reactants to the products, any desorption included, in eV", "methods_and_checks": [{"for": ["0, (*C)₃Si(OH), bond to *C (a back bond)", "2, (*C)Si(OH)₃, bond to *C (a back bond)"], "about": "Plane-wave PAW DFT on slabs in VASP 6.6.1, with no zero-point terms. A learned potential proposed the structures, r²SCAN+rVV10 converged them, and any other method is a single point on those. Where 17 saddles from the same search were set against experiments, mostly for small molecules on silicon and metals, r²SCAN+rVV10's energy from the gas was off by 0.38 eV on average (70% of their mean size), and too low in 16. Against seven measured activation energies of eliminations from silanes, halodisilanes and germanes in the gas, r²SCAN+rVV10 with zero-point terms was off by 0.18 eV on average (8%), and missed our mark on the changes between like reactions (0.28 eV off, or about 100% of their mean size). On those molecules ωB97M-V (7%) and CCSD(T) (5%) met our marks. The highest step of one atom's removal didn't predict the measured activation energies of eight whole etches of Si and SiO₂, and missed our mark. Three of those, all by halogens or their atoms, had a stage for which no path to a stable product was found, and the other five were off by 0.8 eV on average (about 80%). These checks, and any counts of repeated searches, are from calculations in our DFT code, another code. The quickest 26 of 28 steps that were searched afresh in both codes had the same sort of outcome, though in one a search found only a part of the path. Their r²SCAN+rVV10 barriers and other energies differed by a mean 0.018 eV (under 2%), and by at most 0.05 eV but for two reaction energies (0.13 and 0.28 eV), whose searches probably found different products. The other 2 weren't compared. RPBE has no dispersion term, so can put a state that dispersion binds, as it does a large adsorbed molecule, far too high. The methods' agreement is therefore also counted without it. A value “on a cluster” is a hybrid's on the slab, corrected to the named method on a cluster that is cut from it, and so isn't independent of that hybrid's."}, {"for": ["1, (*C)₂Si(OH)₂, bond to *C (a back bond)"], "about": "Plane-wave PAW DFT on slabs in VASP 6.6.1, with no zero-point terms. A learned potential proposed the structures, r²SCAN+rVV10 converged them, and any other method is a single point on those. Where 17 saddles from the same search were set against experiments, mostly for small molecules on silicon and metals, r²SCAN+rVV10's energy from the gas was off by 0.38 eV on average (70% of their mean size), and too low in 16. Against seven measured activation energies of eliminations from silanes, halodisilanes and germanes in the gas, r²SCAN+rVV10 with zero-point terms was off by 0.18 eV on average (8%), and missed our mark on the changes between like reactions (0.28 eV off, or about 100% of their mean size). On those molecules ωB97M-V (7%) and CCSD(T) (5%) met our marks. The highest step of one atom's removal didn't predict the measured activation energies of eight whole etches of Si and SiO₂, and missed our mark. Three of those, all by halogens or their atoms, had a stage for which no path to a stable product was found, and the other five were off by 0.8 eV on average (about 80%). These checks, and any counts of repeated searches, are from calculations in our DFT code, another code. The quickest 26 of 28 steps that were searched afresh in both codes had the same sort of outcome, though in one a search found only a part of the path. Their r²SCAN+rVV10 barriers and other energies differed by a mean 0.018 eV (under 2%), and by at most 0.05 eV but for two reaction energies (0.13 and 0.28 eV), whose searches probably found different products. The other 2 weren't compared. RPBE has no dispersion term, so can put a state that dispersion binds, as it does a large adsorbed molecule, far too high. The methods' agreement is therefore also counted without it."}], "members": [{"member": "0, (*C)₃Si(OH), bond to *C (a back bond)", "note": "Its own record lists a doubt.", "r²SCAN+rVV10": 3.08, "HSE06-D3(BJ)": 3.11, "rev-vdW-DF2": 3.05, "RPBE": 3.5, "ωB97M-V on a cluster": 3.15}, {"member": "1, (*C)₂Si(OH)₂, bond to *C (a back bond)", "note": "Its own record lists a doubt. Earlier steps pressed their atoms into a tight place, and the value includes the relief of any strain there.", "r²SCAN+rVV10": 2.21, "HSE06-D3(BJ)": 2.28, "rev-vdW-DF2": 2.26, "RPBE": 2.43}, {"member": "2, (*C)Si(OH)₃, bond to *C (a back bond)", "note": "Its own record lists a doubt. Earlier steps left its group in a pit, and the value includes the relief of any strain there.", "r²SCAN+rVV10": 1.54, "HSE06-D3(BJ)": 1.65, "rev-vdW-DF2": 1.49, "RPBE": 1.53, "ωB97M-V on a cluster": 1.63}], "agreement": {"margin": 0.03, "all methods but RPBE and ωB97M-V on a cluster": {"on_each_member's_sign": {"agree": 3, "disagree": 0}, "on_each_pair's_order": {"agree": 3, "disagree": 0}}, "all methods": {"on_each_member's_sign": {"agree": 3, "disagree": 0}, "on_each_pair's_order": {"agree": 3, "disagree": 0}}, "HSE06-D3(BJ) against r²SCAN+rVV10": {"on_each_member's_sign": {"agree": 3, "disagree": 0}, "on_each_pair's_order": {"agree": 3, "disagree": 0}, "mean_difference": 0.07, "mean_absolute_difference_as_percent_of_the_mean_size": 3.1, "mean_absolute_difference_in_changes_between_members_as_percent_of_their_mean_size": 5.2}, "rev-vdW-DF2 against r²SCAN+rVV10": {"on_each_member's_sign": {"agree": 3, "disagree": 0}, "on_each_pair's_order": {"agree": 3, "disagree": 0}, "mean_difference": -0.01, "mean_absolute_difference_as_percent_of_the_mean_size": 1.9, "mean_absolute_difference_in_changes_between_members_as_percent_of_their_mean_size": 6.5}, "RPBE against r²SCAN+rVV10": {"on_each_member's_sign": {"agree": 3, "disagree": 0}, "on_each_pair's_order": {"agree": 3, "disagree": 0}, "mean_difference": 0.21, "mean_absolute_difference_as_percent_of_the_mean_size": 9.5, "mean_absolute_difference_in_changes_between_members_as_percent_of_their_mean_size": 27.9}, "ωB97M-V on a cluster against r²SCAN+rVV10": {"on_each_member's_sign": {"agree": 2, "disagree": 0}, "on_each_pair's_order": {"agree": 1, "disagree": 0}, "mean_difference": 0.08, "mean_absolute_difference_as_percent_of_the_mean_size": 3.5, "mean_absolute_difference_in_changes_between_members_as_percent_of_their_mean_size": 1.3}}}, {"quantity": "the saddle's energy from the gas, in eV", "methods_and_checks": [{"for": ["0, (*C)₃Si(OH), bond to *C (a back bond)", "2, (*C)Si(OH)₃, bond to *C (a back bond)"], "about": "Plane-wave PAW DFT on slabs in VASP 6.6.1, with no zero-point terms. A learned potential proposed the structures, r²SCAN+rVV10 converged them, and any other method is a single point on those. Where 17 saddles from the same search were set against experiments, mostly for small molecules on silicon and metals, r²SCAN+rVV10's energy from the gas was off by 0.38 eV on average (70% of their mean size), and too low in 16. Against seven measured activation energies of eliminations from silanes, halodisilanes and germanes in the gas, r²SCAN+rVV10 with zero-point terms was off by 0.18 eV on average (8%), and missed our mark on the changes between like reactions (0.28 eV off, or about 100% of their mean size). On those molecules ωB97M-V (7%) and CCSD(T) (5%) met our marks. The highest step of one atom's removal didn't predict the measured activation energies of eight whole etches of Si and SiO₂, and missed our mark. Three of those, all by halogens or their atoms, had a stage for which no path to a stable product was found, and the other five were off by 0.8 eV on average (about 80%). These checks, and any counts of repeated searches, are from calculations in our DFT code, another code. The quickest 26 of 28 steps that were searched afresh in both codes had the same sort of outcome, though in one a search found only a part of the path. Their r²SCAN+rVV10 barriers and other energies differed by a mean 0.018 eV (under 2%), and by at most 0.05 eV but for two reaction energies (0.13 and 0.28 eV), whose searches probably found different products. The other 2 weren't compared. RPBE has no dispersion term, so can put a state that dispersion binds, as it does a large adsorbed molecule, far too high. The methods' agreement is therefore also counted without it. A value “on a cluster” is a hybrid's on the slab, corrected to the named method on a cluster that is cut from it, and so isn't independent of that hybrid's."}, {"for": ["1, (*C)₂Si(OH)₂, bond to *C (a back bond)"], "about": "Plane-wave PAW DFT on slabs in VASP 6.6.1, with no zero-point terms. A learned potential proposed the structures, r²SCAN+rVV10 converged them, and any other method is a single point on those. Where 17 saddles from the same search were set against experiments, mostly for small molecules on silicon and metals, r²SCAN+rVV10's energy from the gas was off by 0.38 eV on average (70% of their mean size), and too low in 16. Against seven measured activation energies of eliminations from silanes, halodisilanes and germanes in the gas, r²SCAN+rVV10 with zero-point terms was off by 0.18 eV on average (8%), and missed our mark on the changes between like reactions (0.28 eV off, or about 100% of their mean size). On those molecules ωB97M-V (7%) and CCSD(T) (5%) met our marks. The highest step of one atom's removal didn't predict the measured activation energies of eight whole etches of Si and SiO₂, and missed our mark. Three of those, all by halogens or their atoms, had a stage for which no path to a stable product was found, and the other five were off by 0.8 eV on average (about 80%). These checks, and any counts of repeated searches, are from calculations in our DFT code, another code. The quickest 26 of 28 steps that were searched afresh in both codes had the same sort of outcome, though in one a search found only a part of the path. Their r²SCAN+rVV10 barriers and other energies differed by a mean 0.018 eV (under 2%), and by at most 0.05 eV but for two reaction energies (0.13 and 0.28 eV), whose searches probably found different products. The other 2 weren't compared. RPBE has no dispersion term, so can put a state that dispersion binds, as it does a large adsorbed molecule, far too high. The methods' agreement is therefore also counted without it."}], "members": [{"member": "0, (*C)₃Si(OH), bond to *C (a back bond)", "note": "Its own record lists a doubt.", "r²SCAN+rVV10": 2.69, "HSE06-D3(BJ)": 2.75, "rev-vdW-DF2": 2.69, "RPBE": 3.36, "ωB97M-V on a cluster": 2.8}, {"member": "1, (*C)₂Si(OH)₂, bond to *C (a back bond)", "note": "Its own record lists a doubt. Earlier steps pressed their atoms into a tight place, and the value includes the relief of any strain there.", "r²SCAN+rVV10": 1.79, "HSE06-D3(BJ)": 1.89, "rev-vdW-DF2": 1.87, "RPBE": 2.29}, {"member": "2, (*C)Si(OH)₃, bond to *C (a back bond)", "note": "Its own record lists a doubt. Earlier steps left its group in a pit, and the value includes the relief of any strain there.", "r²SCAN+rVV10": 0.96, "HSE06-D3(BJ)": 1.11, "rev-vdW-DF2": 0.95, "RPBE": 1.32, "ωB97M-V on a cluster": 1.1}], "agreement": {"margin": 0.03, "all methods but RPBE and ωB97M-V on a cluster": {"on_each_member's_sign": {"agree": 3, "disagree": 0}, "on_each_pair's_order": {"agree": 3, "disagree": 0}}, "all methods": {"on_each_member's_sign": {"agree": 3, "disagree": 0}, "on_each_pair's_order": {"agree": 3, "disagree": 0}}, "HSE06-D3(BJ) against r²SCAN+rVV10": {"on_each_member's_sign": {"agree": 3, "disagree": 0}, "on_each_pair's_order": {"agree": 3, "disagree": 0}, "mean_difference": 0.103, "mean_absolute_difference_as_percent_of_the_mean_size": 5.7, "mean_absolute_difference_in_changes_between_members_as_percent_of_their_mean_size": 5.2}, "rev-vdW-DF2 against r²SCAN+rVV10": {"on_each_member's_sign": {"agree": 3, "disagree": 0}, "on_each_pair's_order": {"agree": 3, "disagree": 0}, "mean_difference": 0.0233, "mean_absolute_difference_as_percent_of_the_mean_size": 1.7, "mean_absolute_difference_in_changes_between_members_as_percent_of_their_mean_size": 5.2}, "RPBE against r²SCAN+rVV10": {"on_each_member's_sign": {"agree": 3, "disagree": 0}, "on_each_pair's_order": {"agree": 3, "disagree": 0}, "mean_difference": 0.51, "mean_absolute_difference_as_percent_of_the_mean_size": 28.1, "mean_absolute_difference_in_changes_between_members_as_percent_of_their_mean_size": 17.9}, "ωB97M-V on a cluster against r²SCAN+rVV10": {"on_each_member's_sign": {"agree": 2, "disagree": 0}, "on_each_pair's_order": {"agree": 1, "disagree": 0}, "mean_difference": 0.125, "mean_absolute_difference_as_percent_of_the_mean_size": 6.8, "mean_absolute_difference_in_changes_between_members_as_percent_of_their_mean_size": 1.7}}}, {"quantity": "the adsorption energy, in eV", "methods_and_checks": [{"for": ["0, (*C)₃Si(OH), bond to *C (a back bond)", "2, (*C)Si(OH)₃, bond to *C (a back bond)"], "about": "Plane-wave PAW DFT on slabs in VASP 6.6.1, with no zero-point terms. A learned potential proposed the structures, r²SCAN+rVV10 converged them, and any other method is a single point on those. Where 17 saddles from the same search were set against experiments, mostly for small molecules on silicon and metals, r²SCAN+rVV10's energy from the gas was off by 0.38 eV on average (70% of their mean size), and too low in 16. Against seven measured activation energies of eliminations from silanes, halodisilanes and germanes in the gas, r²SCAN+rVV10 with zero-point terms was off by 0.18 eV on average (8%), and missed our mark on the changes between like reactions (0.28 eV off, or about 100% of their mean size). On those molecules ωB97M-V (7%) and CCSD(T) (5%) met our marks. The highest step of one atom's removal didn't predict the measured activation energies of eight whole etches of Si and SiO₂, and missed our mark. Three of those, all by halogens or their atoms, had a stage for which no path to a stable product was found, and the other five were off by 0.8 eV on average (about 80%). These checks, and any counts of repeated searches, are from calculations in our DFT code, another code. The quickest 26 of 28 steps that were searched afresh in both codes had the same sort of outcome, though in one a search found only a part of the path. Their r²SCAN+rVV10 barriers and other energies differed by a mean 0.018 eV (under 2%), and by at most 0.05 eV but for two reaction energies (0.13 and 0.28 eV), whose searches probably found different products. The other 2 weren't compared. RPBE has no dispersion term, so can put a state that dispersion binds, as it does a large adsorbed molecule, far too high. The methods' agreement is therefore also counted without it. A value “on a cluster” is a hybrid's on the slab, corrected to the named method on a cluster that is cut from it, and so isn't independent of that hybrid's."}, {"for": ["1, (*C)₂Si(OH)₂, bond to *C (a back bond)"], "about": "Plane-wave PAW DFT on slabs in VASP 6.6.1, with no zero-point terms. A learned potential proposed the structures, r²SCAN+rVV10 converged them, and any other method is a single point on those. Where 17 saddles from the same search were set against experiments, mostly for small molecules on silicon and metals, r²SCAN+rVV10's energy from the gas was off by 0.38 eV on average (70% of their mean size), and too low in 16. Against seven measured activation energies of eliminations from silanes, halodisilanes and germanes in the gas, r²SCAN+rVV10 with zero-point terms was off by 0.18 eV on average (8%), and missed our mark on the changes between like reactions (0.28 eV off, or about 100% of their mean size). On those molecules ωB97M-V (7%) and CCSD(T) (5%) met our marks. The highest step of one atom's removal didn't predict the measured activation energies of eight whole etches of Si and SiO₂, and missed our mark. Three of those, all by halogens or their atoms, had a stage for which no path to a stable product was found, and the other five were off by 0.8 eV on average (about 80%). These checks, and any counts of repeated searches, are from calculations in our DFT code, another code. The quickest 26 of 28 steps that were searched afresh in both codes had the same sort of outcome, though in one a search found only a part of the path. Their r²SCAN+rVV10 barriers and other energies differed by a mean 0.018 eV (under 2%), and by at most 0.05 eV but for two reaction energies (0.13 and 0.28 eV), whose searches probably found different products. The other 2 weren't compared. RPBE has no dispersion term, so can put a state that dispersion binds, as it does a large adsorbed molecule, far too high. The methods' agreement is therefore also counted without it."}], "members": [{"member": "0, (*C)₃Si(OH), bond to *C (a back bond)", "note": "Its own record lists a doubt.", "r²SCAN+rVV10": -0.39, "HSE06-D3(BJ)": -0.36, "rev-vdW-DF2": -0.36, "RPBE": -0.14, "ωB97M-V on a cluster": -0.34}, {"member": "1, (*C)₂Si(OH)₂, bond to *C (a back bond)", "note": "Its own record lists a doubt. Earlier steps pressed their atoms into a tight place, and the value includes the relief of any strain there.", "r²SCAN+rVV10": -0.42, "HSE06-D3(BJ)": -0.39, "rev-vdW-DF2": -0.4, "RPBE": -0.14}, {"member": "2, (*C)Si(OH)₃, bond to *C (a back bond)", "note": "Its own record lists a doubt. Earlier steps left its group in a pit, and the value includes the relief of any strain there.", "r²SCAN+rVV10": -0.58, "HSE06-D3(BJ)": -0.54, "rev-vdW-DF2": -0.54, "RPBE": -0.21, "ωB97M-V on a cluster": -0.53}], "agreement": {"margin": 0.03, "all methods but RPBE and ωB97M-V on a cluster": {"on_each_member's_sign": {"agree": 3, "disagree": 0}, "on_each_pair's_order": {"agree": 2, "disagree": 0, "too_close_to_tell": 1}}, "all methods": {"on_each_member's_sign": {"agree": 3, "disagree": 0}, "on_each_pair's_order": {"agree": 2, "disagree": 0, "too_close_to_tell": 1}}, "HSE06-D3(BJ) against r²SCAN+rVV10": {"on_each_member's_sign": {"agree": 3, "disagree": 0}, "on_each_pair's_order": {"agree": 2, "disagree": 0, "too_close_to_tell": 1}, "mean_difference": 0.0333, "mean_absolute_difference_as_percent_of_the_mean_size": 7.2, "mean_absolute_difference_in_changes_between_members_as_percent_of_their_mean_size": 5.3}, "rev-vdW-DF2 against r²SCAN+rVV10": {"on_each_member's_sign": {"agree": 3, "disagree": 0}, "on_each_pair's_order": {"agree": 2, "disagree": 0, "too_close_to_tell": 1}, "mean_difference": 0.03, "mean_absolute_difference_as_percent_of_the_mean_size": 6.5, "mean_absolute_difference_in_changes_between_members_as_percent_of_their_mean_size": 10.5}, "RPBE against r²SCAN+rVV10": {"on_each_member's_sign": {"agree": 3, "disagree": 0}, "on_each_pair's_order": {"agree": 2, "disagree": 0, "too_close_to_tell": 1}, "mean_difference": 0.3, "mean_absolute_difference_as_percent_of_the_mean_size": 64.7, "mean_absolute_difference_in_changes_between_members_as_percent_of_their_mean_size": 63.2}, "ωB97M-V on a cluster against r²SCAN+rVV10": {"on_each_member's_sign": {"agree": 2, "disagree": 0}, "on_each_pair's_order": {"agree": 1, "disagree": 0}, "mean_difference": 0.05, "mean_absolute_difference_as_percent_of_the_mean_size": 10.3, "mean_absolute_difference_in_changes_between_members_as_percent_of_their_mean_size": 0.0}}}, {"quantity": "the reaction energy, in eV", "methods_and_checks": [{"for": ["0, (*C)₃Si(OH), bond to *C (a back bond)", "2, (*C)Si(OH)₃, bond to *C (a back bond)"], "about": "Plane-wave PAW DFT on slabs in VASP 6.6.1, with no zero-point terms. A learned potential proposed the structures, r²SCAN+rVV10 converged them, and any other method is a single point on those. Where 17 saddles from the same search were set against experiments, mostly for small molecules on silicon and metals, r²SCAN+rVV10's energy from the gas was off by 0.38 eV on average (70% of their mean size), and too low in 16. Against seven measured activation energies of eliminations from silanes, halodisilanes and germanes in the gas, r²SCAN+rVV10 with zero-point terms was off by 0.18 eV on average (8%), and missed our mark on the changes between like reactions (0.28 eV off, or about 100% of their mean size). On those molecules ωB97M-V (7%) and CCSD(T) (5%) met our marks. The highest step of one atom's removal didn't predict the measured activation energies of eight whole etches of Si and SiO₂, and missed our mark. Three of those, all by halogens or their atoms, had a stage for which no path to a stable product was found, and the other five were off by 0.8 eV on average (about 80%). These checks, and any counts of repeated searches, are from calculations in our DFT code, another code. The quickest 26 of 28 steps that were searched afresh in both codes had the same sort of outcome, though in one a search found only a part of the path. Their r²SCAN+rVV10 barriers and other energies differed by a mean 0.018 eV (under 2%), and by at most 0.05 eV but for two reaction energies (0.13 and 0.28 eV), whose searches probably found different products. The other 2 weren't compared. RPBE has no dispersion term, so can put a state that dispersion binds, as it does a large adsorbed molecule, far too high. The methods' agreement is therefore also counted without it. A value “on a cluster” is a hybrid's on the slab, corrected to the named method on a cluster that is cut from it, and so isn't independent of that hybrid's."}, {"for": ["1, (*C)₂Si(OH)₂, bond to *C (a back bond)"], "about": "Plane-wave PAW DFT on slabs in VASP 6.6.1, with no zero-point terms. A learned potential proposed the structures, r²SCAN+rVV10 converged them, and any other method is a single point on those. Where 17 saddles from the same search were set against experiments, mostly for small molecules on silicon and metals, r²SCAN+rVV10's energy from the gas was off by 0.38 eV on average (70% of their mean size), and too low in 16. Against seven measured activation energies of eliminations from silanes, halodisilanes and germanes in the gas, r²SCAN+rVV10 with zero-point terms was off by 0.18 eV on average (8%), and missed our mark on the changes between like reactions (0.28 eV off, or about 100% of their mean size). On those molecules ωB97M-V (7%) and CCSD(T) (5%) met our marks. The highest step of one atom's removal didn't predict the measured activation energies of eight whole etches of Si and SiO₂, and missed our mark. Three of those, all by halogens or their atoms, had a stage for which no path to a stable product was found, and the other five were off by 0.8 eV on average (about 80%). These checks, and any counts of repeated searches, are from calculations in our DFT code, another code. The quickest 26 of 28 steps that were searched afresh in both codes had the same sort of outcome, though in one a search found only a part of the path. Their r²SCAN+rVV10 barriers and other energies differed by a mean 0.018 eV (under 2%), and by at most 0.05 eV but for two reaction energies (0.13 and 0.28 eV), whose searches probably found different products. The other 2 weren't compared. RPBE has no dispersion term, so can put a state that dispersion binds, as it does a large adsorbed molecule, far too high. The methods' agreement is therefore also counted without it."}], "members": [{"member": "0, (*C)₃Si(OH), bond to *C (a back bond)", "note": "Its own record lists a doubt.", "r²SCAN+rVV10": 1.33, "HSE06-D3(BJ)": 1.43, "rev-vdW-DF2": 1.42, "RPBE": 2.03, "ωB97M-V on a cluster": 1.36}, {"member": "1, (*C)₂Si(OH)₂, bond to *C (a back bond)", "note": "Its own record lists a doubt. Earlier steps pressed their atoms into a tight place, and the value includes the relief of any strain there.", "r²SCAN+rVV10": -0.58, "HSE06-D3(BJ)": -0.43, "rev-vdW-DF2": -0.41, "RPBE": -0.05}, {"member": "2, (*C)Si(OH)₃, bond to *C (a back bond)", "note": "Its own record lists a doubt. Earlier steps left its group in a pit, and the value includes the relief of any strain there.", "r²SCAN+rVV10": -2.89, "HSE06-D3(BJ)": -2.64, "rev-vdW-DF2": -2.75, "RPBE": -3.67, "ωB97M-V on a cluster": -2.74}], "agreement": {"margin": 0.03, "all methods but RPBE and ωB97M-V on a cluster": {"on_each_member's_sign": {"agree": 3, "disagree": 0}, "on_each_pair's_order": {"agree": 3, "disagree": 0}}, "all methods": {"on_each_member's_sign": {"agree": 3, "disagree": 0}, "on_each_pair's_order": {"agree": 3, "disagree": 0}}, "HSE06-D3(BJ) against r²SCAN+rVV10": {"on_each_member's_sign": {"agree": 3, "disagree": 0}, "on_each_pair's_order": {"agree": 3, "disagree": 0}, "mean_difference": 0.167, "mean_absolute_difference_as_percent_of_the_mean_size": 10.4, "mean_absolute_difference_in_changes_between_members_as_percent_of_their_mean_size": 3.6}, "rev-vdW-DF2 against r²SCAN+rVV10": {"on_each_member's_sign": {"agree": 3, "disagree": 0}, "on_each_pair's_order": {"agree": 3, "disagree": 0}, "mean_difference": 0.133, "mean_absolute_difference_as_percent_of_the_mean_size": 8.3, "mean_absolute_difference_in_changes_between_members_as_percent_of_their_mean_size": 1.9}, "RPBE against r²SCAN+rVV10": {"on_each_member's_sign": {"agree": 3, "disagree": 0}, "on_each_pair's_order": {"agree": 3, "disagree": 0}, "mean_difference": 0.15, "mean_absolute_difference_as_percent_of_the_mean_size": 41.9, "mean_absolute_difference_in_changes_between_members_as_percent_of_their_mean_size": 35.1}, "ωB97M-V on a cluster against r²SCAN+rVV10": {"on_each_member's_sign": {"agree": 2, "disagree": 0}, "on_each_pair's_order": {"agree": 1, "disagree": 0}, "mean_difference": 0.09, "mean_absolute_difference_as_percent_of_the_mean_size": 4.3, "mean_absolute_difference_in_changes_between_members_as_percent_of_their_mean_size": 2.8}}}]}